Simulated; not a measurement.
{"formula": "Cu8AuZn4", "space_group": "Pmm2", "property": "electric field gradients and quadrupole couplings", "method": {"name": "r²SCAN", "program": "dft", "known_error": "These runs use's own PAW data, which differ from the ground state's."}, "notes": ["The gradients are for atoms at rest. Vzz is the tensor's principal value of largest size. A coupling is the size of eQVzz/h, for the isotope's tabulated quadrupole moment Q (Stone, IAEA, INDC(NDS)-0833, 2021). A site's number counts its element's sites in the structure's order.", "Spin–orbit coupling is left out, which can move the gradients at and beside Au. In our tests it moved some heavy elements' by next to nothing, and Bi's in Bi₂Se₃ by over half."], "caution": "Some of these results are doubtful; see the notes after them.", "structure": {"cell": {"a": 2.69, "b": 4.125, "c": 15.076}, "sites": [["Cu", "1a", 0, 0, 0], ["Cu", "1a", 0, 0, 0.2798], ["Cu", "1b", 0, 0.5, 0.0948], ["Cu", "1b", 0, 0.5, 0.7106], ["Cu", "1c", 0.5, 0, 0.4144], ["Cu", "1c", 0.5, 0, 0.6825], ["Cu", "1d", 0.5, 0.5, 0.245], ["Cu", "1d", 0.5, 0.5, 0.5631], ["Au", "1a", 0, 0, 0.8322], ["Zn", "1a", 0, 0, 0.5481], ["Zn", "1b", 0, 0.5, 0.3971], ["Zn", "1c", 0.5, 0, 0.1407], ["Zn", "1d", 0.5, 0.5, 0.9367]], "relaxed_in": "r²SCAN", "starting_structure": "a calculated one from the Alexandria database"}, "values": {"sites": {"Cu1": {"Vzz_1e21_V_per_m2": -2.66, "asymmetry": 0.52, "isotope": "63Cu", "quadrupole_coupling_size_MHz": 14.2, "highest_NQR_line_MHz": 7.39}, "Cu2": {"Vzz_1e21_V_per_m2": -1.65, "asymmetry": 0.29, "isotope": "63Cu", "quadrupole_coupling_size_MHz": 8.8, "highest_NQR_line_MHz": 4.46}, "Cu3": {"Vzz_1e21_V_per_m2": 0.72, "asymmetry": 0.63, "isotope": "63Cu", "quadrupole_coupling_size_MHz": 3.81, "highest_NQR_line_MHz": 2.03}, "Cu4": {"Vzz_1e21_V_per_m2": -1.66, "asymmetry": 0.05, "isotope": "63Cu", "quadrupole_coupling_size_MHz": 8.84, "highest_NQR_line_MHz": 4.42}, "Cu5": {"Vzz_1e21_V_per_m2": -2.17, "asymmetry": 0.78, "isotope": "63Cu", "quadrupole_coupling_size_MHz": 11.5, "highest_NQR_line_MHz": 6.33}, "Cu6": {"Vzz_1e21_V_per_m2": -0.57, "asymmetry": 0.99, "isotope": "63Cu", "quadrupole_coupling_size_MHz": 3.06, "highest_NQR_line_MHz": 1.76}, "Cu7": {"Vzz_1e21_V_per_m2": 1.75, "asymmetry": 0.42, "isotope": "63Cu", "quadrupole_coupling_size_MHz": 9.29, "highest_NQR_line_MHz": 4.78}, "Cu8": {"Vzz_1e21_V_per_m2": null}, "Au": {"Vzz_1e21_V_per_m2": 21.7, "asymmetry": 0.02, "Vzz_axis": "along b", "isotope": "197Au", "quadrupole_coupling_size_MHz": 287, "highest_NQR_line_MHz": 143}, "Zn1": {"Vzz_1e21_V_per_m2": -1.62, "asymmetry": 0.68, "isotope": "67Zn", "quadrupole_coupling_size_MHz": 4.79, "highest_NQR_line_MHz": 1.34}, "Zn2": {"Vzz_1e21_V_per_m2": -3.12, "asymmetry": 0.74, "isotope": "67Zn", "quadrupole_coupling_size_MHz": 9.22, "highest_NQR_line_MHz": 2.55}, "Zn3": {"Vzz_1e21_V_per_m2": -2.08, "asymmetry": 0.73, "isotope": "67Zn", "quadrupole_coupling_size_MHz": 6.14, "highest_NQR_line_MHz": 1.7}, "Zn4": {"Vzz_1e21_V_per_m2": 3.23, "asymmetry": 0.38, "isotope": "67Zn", "quadrupole_coupling_size_MHz": 9.54, "highest_NQR_line_MHz": 2.79}}}, "ground_state": {"method": "r²SCAN", "program": "dft", "energy_above_hull_meV_per_atom": 72, "magnetic_order": "none"}, "notes_on_the_results": {"notes": ["In 10²¹ V/m², Vzz comes out as −0.48 (asymmetry 0.59) at Cu8. That isn't given as a value, since it changes much with the k-points.", "By Löwdin's projections in the DFT code, Au's d orbitals hold 9.76 electrons, and dxy + dx²−y² − (dxz + dyz)/2 − dz² is −0.04, with z along the axis of Vzz. These counts move charge from anions to cations, so they compare only between sites with like neighbours, and to about 0.03 electron. A positive imbalance makes Vzz more positive, but uneven p orbitals, which aren't counted, often outweigh it.", "The gradient at Au is less sure than the known error says. Those of linear gold(I) were 11 to 38% too small, and those of square-planar gold(III) up to 1.9 mm/s off, most of all where the measured one is near zero.", "At Cu1, Cu2, Cu3, Cu4, Cu5, Cu6, Cu7, Zn1, Zn2, Zn3 and Zn4, a coarser mesh of k-points may change the gradient by up to a quarter, or by 0.04 × 10²¹ V/m² where it is small.", "Where the asymmetry is near 1, Vzz's sign and axis say little.", "The remaining notes are on the crystal's structure and ground state.", "The crystal's relaxation moved far from the starting structure."]}, "run_times": {"this_property": ["r²SCAN single point with electric field gradients (13 atoms, 1,056 k-points): 1.9 min on 4 vCPUs (Intel Xeon).", "r²SCAN single point with electric field gradients on a coarser k-mesh as a check (13 atoms, 504 k-points): 47 s on 4 vCPUs (Intel Xeon).", "r²SCAN single point (13 atoms, 504 k-points): 57 s on 16 vCPUs (Intel Xeon).", "Together these used 26 vCPU-minutes."]}}